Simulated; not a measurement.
{"formula": "HgGa4Sb4Te", "space_group": "R3m", "property": "point defect", "of": {"defect": "Ga on Hg's site"}, "method": {"name": "HSE06 supercell at one k-point, with the atoms held where r²SCAN+rVV10 left them after a search in PBEsol, and corrected for its size", "program": "VASP 6.6.1, with our DFT code for the band gap and the permittivities, and pydefect 0.10.1 for the correction"}, "notes": ["Charges from +1 to −1 were calculated, in a supercell of 70 atoms whose images lie 11.5 Å apart. There, at one mean-value k-point, away from Γ, VASP relaxed eleven defect structures with PBEsol, and then, with r²SCAN+rVV10, the best at each charge that the defect held. A relaxation stops, often at its first step in the second functional, once it is predicted to gain under 4 meV more in the first or 8 meV in the second, and that gain is counted. One that runs out of steps may have up to 50 meV left. The size correction (after Kumagai and Oba) uses a static permittivity of 15.3 to 15.4 by axis, from our DFT code's perturbation theory with r²SCAN. That functional gives this crystal a direct gap of only 0.22 eV, so the permittivity is a rough one, from a coarse k-mesh that avoids the points of high symmetry.", "A shallow level's depth isn't the hybrid's own, since the model takes its mass and permittivity from the study in r²SCAN.", "The remaining notes are on the crystal's structure and ground state.", "Without spin–orbit coupling, a narrow gap in r²SCAN+rVV10 of a compound of Sb, Te, Hg or Tl can be too wide as well as too narrow.", "With spin–orbit coupling a gap in r²SCAN+rVV10 is usually too narrow, so it needn't be nearer the real one than the gap without."], "caution": "Some of these results are doubtful; see the notes after them.", "values": {"host_band_gap_eV": 0.57, "stable_charges": [1, 0], "transition_levels": [{"charges": "+1/0", "above_valence_band_eV": 0.57, "below_conduction_band_eV": 0.0, "kind": "shallow donor"}]}, "structure": {"cell": {"a": 4.352, "c": 54.059}, "sites": [["Hg", "3a", 0, 0, 0], ["Ga", "3a", 0, 0, 0.196], ["Ga", "3a", 0, 0, 0.3993], ["Ga", "3a", 0, 0, 0.594], ["Ga", "3a", 0, 0, 0.7976], ["Sb", "3a", 0, 0, 0.0502], ["Sb", "3a", 0, 0, 0.245], ["Sb", "3a", 0, 0, 0.4483], ["Sb", "3a", 0, 0, 0.8466], ["Te", "3a", 0, 0, 0.6425]], "relaxed_in": "r²SCAN+rVV10", "starting_structure": "a calculated one, made by putting other elements into a structure from the Materials Project or the Crystallography Open Database and relaxing it with the learned potential PET-OMat"}, "ground_state": {"method": "r²SCAN+rVV10", "program": "our DFT code", "energy_above_hull_meV_per_atom": 15, "magnetic_order": "none"}, "notes_on_the_results": {"notes": ["VASP then ran HSE06 on two of the defect's structures and on the perfect cell, with the atoms held. Those are the states that were stable in r²SCAN or might become so, and the hybrid hasn't tested any other charge. The valence-band top is the perfect cell's highest level, moved by r²SCAN's step from its k-point to the true top, and the gap of 0.6 eV is HSE06's by our DFT code. Spin–orbit coupling is left out, and may narrow that gap by up to a few tenths of an eV.", "As the Fermi level rises through the gap, the defect's charge goes from +1 to 0. (+1/0) is shallow: no deeper state of its electron was found, and a hydrogen-like model with a calculated band mass of 0.054 free-electron masses binds it by under 0.01 eV. No negative state was found to be stable in the gap.", "Counting from the valence-band top, the study from r²SCAN+rVV10's energies, in the same gap, has (+1/0) shallow, under 0.01 eV from the conduction-band bottom by a hydrogen-like model.", "At a charge of +1, it has 3 Te at 2.64 Å and 1 Sb at 2.71 Å, where Hg had 1 Sb at 2.71 Å and 3 Te at 2.83 Å.", "In HSE06 some of the charge is in a band at a charge of 0, so that state is left out.", "At a charge of −1 the extra electrons spread widely from each of the search's usual starting structures that settled in PBEsol, whose conduction band lies too low. So four distorted starting structures were relaxed again at a k-point where that band lies 0.51 eV higher. The lowest structure that kept those electrons localised was relaxed in r²SCAN+rVV10 at the usual k-point, and kept them there too.", "These further numbers aren't settled. A state at a charge of 0 isn't counted, since some of the charge is in a band. If it is counted, then by HSE06's own states, at +1 and 0, (+1/0) lies 0.42 eV inside the conduction band. The energy of so spread an electron depends on the cell. At its one k-point, the perfect crystal's lowest empty level lies 0.65 eV above the conduction-band bottom, and the electron gains up to 0.06 eV by exchange with itself.", "With so narrow a gap in r²SCAN the bands are far from parabolic, so the band mass is rough, and so is a shallow level's depth. Only the nearest neighbours are listed, so longer bonds may be left out."], "on_the_method": {"known_error": "This sort of defect wasn't checked systematically, but donors' levels deeper than 0.1 eV were 0.3 eV from measured ones on average, and anion vacancies' 0.5 eV."}}, "run_times": {"this_property": ["Our DFT code, r²SCAN single point, 2 runs (10 atoms): 8 s (49 k-points) and 14 s (169 k-points) on 4 vCPUs (AMD EPYC).", "Our DFT code, r²SCAN single point with band energies, 3 runs (10 atoms, 100 k-points): from 12 s (bands at 3 k-points) to 18 s (bands at 55 k-points) on 4 vCPUs (AMD EPYC), summing to 47 s.", "Our DFT code, HSE06 single point with band energies, 2 runs (10 atoms, 64 k-points, bands at 3 k-points): 2.3 to 2.4 min each on 16 vCPUs (AMD EPYC).", "Our DFT code, r²SCAN single point with band energies (10 atoms, 100 k-points, bands at 4 k-points): 12 s on 4 vCPUs (Intel Xeon 6975P-C).", "Our DFT code, r²SCAN DFPT permittivity and Born charges with their ground state (10 atoms, 25 k-points): 5.8 min on 4 vCPUs (AMD EPYC 9R45).", "Our DFT code, r²SCAN DFPT Γ-point phonons with their ground state (10 atoms, 25 k-points): 52 min on 4 vCPUs (Intel Xeon 6975P-C).", "pydefect, finite-size charge corrections, 12 runs: 2 to 3 s each on 4 vCPUs, summing to 27 s.", "Its runs, timed or not, include those on the perfect crystal, and the semilocal search for the defect's structures."]}}